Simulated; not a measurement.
{"formula": "BaCaMnTe3", "space_group": "Pnma", "property": "lattice thermal conductivity", "of": {"temperature_K": 600}, "method": {"name": "the phonons' Boltzmann equation with three-phonon, four-phonon and isotope scattering but none by spins, and wave-like tunnelling between branches, on forces from r²SCAN+rVV10", "program": "The DFT code, phono3py 4.13 and FourPhonon 1.3, with our own scripts for the force constants", "known_error": "In our tests near 300 K, some in PBEsol, crystals that were too anharmonic for this method or had imaginary modes came out at 0.3 to 4 times the measured value."}, "notes": ["Ba and Ca are ordered here on sites with like surroundings, over which a real sample may mix them at random. The conductivity is the ordered model's. Scattering by disorder is left out, so the disordered alloy's may be several times lower, above all where it mixes unlike masses.", "An element's sites are numbered in the order in which the structure lists them.", "Wavevectors q are in the reciprocal axes of the conventional cell.", "The values leave out spin–orbit coupling.", "The remaining notes are on the crystal's structure and ground state.", "Without a U, the gap in r²SCAN+rVV10 of a compound with moments on an open d shell can be several times too narrow.", "r²SCAN+rVV10 can choose the wrong magnetic order, or give one to a crystal that really has none."], "caution": "Some of these results are doubtful; see the notes after them.", "structure": {"cell": {"a": 9.483, "b": 4.467, "c": 18.892}, "sites": [["Ba", "4c", 0.2423, 0.25, 0.036], ["Ca", "4c", 0.068, 0.25, 0.7798], ["Mn", "4c", 0.1339, 0.25, 0.3602], ["Te", "4c", 0.0088, 0.25, 0.6031], ["Te", "4c", 0.1961, 0.25, 0.2227], ["Te", "4c", 0.3923, 0.25, 0.4158]], "relaxed_in": "r²SCAN+rVV10", "starting_structure": "a calculated one from the Open Quantum Materials Database"}, "values": {"conductivity_W_per_m_K": null}, "ground_state": {"method": "r²SCAN+rVV10", "program": "dft", "energy_above_hull_meV_per_atom": 71, "magnetic_order": "antiferromagnetic"}, "notes_on_the_results": {"notes": ["The conductivity isn't settled, since in displacements as large as thermal motion's at 600 K the cubic forces are 31.4% of the harmonic ones, and we trust force constants of the lattice at rest only up to 30%. The fitted force constants give no imaginary phonon.", "Its phonons' widths are on average 8.6% of their frequencies, where we trust this perturbation theory only up to 8%. Without four-phonon scattering, whose calculated rates are unsure once they are so high, the mean width would be 5.5%. The solution itself came to 0.51 W/(m K), as a mean over directions. That and the figures below may be far off, and count as no values. In our tests, crystals that were too anharmonic mostly came out at 0.4 to 0.9 times their measured conductivities, but CuI at 4 times. The force constants were fitted to the forces in 30 randomly displaced supercells, with Born charges found by perturbation theory with PBEsol+U, on the crystal as relaxed in that, with a U of 3.9 eV on Mn.", "By direction, the solution came to 0.49 W/(m K) along a, 0.60 along b and 0.45 along c.", "The forces are those of the antiferromagnetic state that was calculated, at 0 K. Its spins then have less symmetry than the crystal, so the fit averages the force constants over their domains, and misses the harmonic forces by 0.3%. Heat that the spins carry is left out, and so is their scattering of phonons. That scattering would lower the lattice's part, above all where the spins are disordered. In our test at 300 K, MnF₂, MnO and MnTe, and NiO and Fe₂O₃ with a U, came out at 0.7 to 1.4 times their measured conductivities, but Cr₂O₃ at 3.4 times.", "The heat capacity is 1.23 MJ/(m³ K). In displacements as large as classical thermal motion's, the cubic forces are 31% of the harmonic ones. The strongest bonds set that figure, which says little of a loosely held atom. Over all the modes, most of which carry little heat, the phonons' widths are on average 8.6% of their frequencies, and would be 5.5% without four-phonon scattering. Four-phonon collisions make 17% of the scattering of those that carry the heat.", "Half of the heat is carried by phonons below 30 cm⁻¹, and nine tenths below 79, in a spectrum that reaches 224 and whose widest gap runs from 154 to 188. Half is carried by free paths of over 6.2 nm, in modes that hold 1.1% of the heat capacity. Half is carried by phonons that are faster than 1.6 km/s, and half by those that live longer than 3.8 ps. These medians follow whichever modes still carry the heat, so more scattering can raise them.", "By frequency, 28% of the heat is carried below 20 cm⁻¹, and from there, in steps of 10 cm⁻¹, the shares are 21, 17, 10, 6, 4, 5, 3 and 2%, with 5% above 100. By branch, counted from the lowest at each wavevector, the first 6 carry 12, 23, 17, 8, 9 and 2%, and the other 66 together 30%.", "These are the 8 modes with the largest shares of the heat on this mesh of 273 wavevectors, each with its number of equivalent wavevectors, its frequency, speed and lifetime, and their joint share: branch 3 at q = (0, 1/13, 0), ×2, 19 cm⁻¹, 3.2 km/s, 19 ps, 4.4%; branch 2 at q = (1/7, 1/13, 0), ×4, 14 cm⁻¹, 1.8 km/s, 35 ps, 4.0%; branch 3 at q = (1/7, 0, 0), ×2, 17 cm⁻¹, 3.4 km/s, 19 ps, 3.9%; branch 2 at q = (1/7, 1/13, 1/3), ×8, 19 cm⁻¹, 1.9 km/s, 9.9 ps, 2.5%; branch 5 at q = (1/7, 0, 1/3), ×4, 28 cm⁻¹, 3.4 km/s, 5.5 ps, 2.4%; branch 4 at q = (0, 0, 1/3), ×2, 20 cm⁻¹, 3.3 km/s, 7.5 ps, 2.0%; branch 5 at q = (1/7, 1/13, 1/3), ×8, 31 cm⁻¹, 2.7 km/s, 4.0 ps, 2.0%; branch 2 at q = (0, 0, 1/3), ×2, 12 cm⁻¹, 2.0 km/s, 19 ps, 1.9%. The modes nearest Γ also stand for the longer waves that the mesh misses, so their shares, and those of the lowest frequencies, depend on the mesh. The four-phonon rates are sampled at random, so the lifetime and share of a mode that is scattered mostly that way can be far off.", "It would be 15% higher without four-phonon scattering, the same with one isotope of each element, and the same by relaxation times, which treat every collision as resisting the flow. Tunnelling between modes gives 35% of it, or 0.18 W/(m K), which is left out of the shares of the heat above. Our own correction for the longest sound waves, which phono3py's mesh samples poorly, gives 8% of the conductivity. In grains of 100 nm, whose walls scatter every phonon, it is 0.47 W/(m K), or 92% as much. That includes 0.18 W/(m K) of tunnelling, which was calculated again with the walls' scattering added to the modes' widths. Of the heat in those grains, tunnelling aside, half is carried below 32 cm⁻¹ and nine tenths below 81, and the lowest three branches carry 47%. With tunnelling, the conductivity within such a grain is 0.44 W/(m K) along a, 0.54 along b and 0.42 along c. Tunnelling isn't calculated again for the mean values without four-phonon scattering and with one isotope of each element, but is held at 0.18 W/(m K).", "By the fitted force constants, the lowest optical mode at Γ is 22 cm⁻¹, moving the atoms mostly along b, with 56% of its kinetic energy on Te (37% on Te3 and 19% on Te1) and 36% on Ba; and the lowest mode of the waves that double the cell, at q = (0, 0, 1/2), is 13 cm⁻¹, moving the atoms mostly along b, with 63% of its kinetic energy on Te (22% on Te3 and 22% on Te2) and 23% on Ba. Under 40 cm⁻¹ the fit can be off by tens of cm⁻¹, and can hide a weak instability. A mode can be low because its atoms are heavy, so these shares needn't show which atom is held most loosely.", "At 600 K its phonons are strongly damped. Heat then also shifts their frequencies, which is left out, and can change the value by a third or more.", "A separate calculation of its harmonic spectrum, by frozen waves, found no imaginary mode at its own wavevectors."]}, "run_times": {"this_property": ["Drawing of randomly displaced supercells: 4 s on 4 vCPUs (AMD EPYC).", "r²SCAN+rVV10 single point, 32 runs (spin-polarised): from 2.1 min (192 atoms, 1 k-point) to 13 min (240 atoms, 2 k-points) on 16 vCPUs, summing to 2.7 h.", "r²SCAN+rVV10 single point, out of memory, 2 runs (240 atoms, 2×2×2 k-mesh, spin-polarised): 13 s each on 16 vCPUs (Intel Xeon).", "PBEsol+U single point, 2 runs (48 atoms, spin-polarised): 18 s (8 k-points) and 76 s (24 k-points) on 16 vCPUs (Intel Xeon).", "PBEsol+U relaxation (48 atoms, 8 k-points, spin-polarised, 6 steps): 2.1 min on 16 vCPUs (Intel Xeon).", "PBEsol+U single point with band energies, 2 runs (48 atoms, 24 k-points, spin-polarised): 62 s (bands at 5 k-points) and 3.0 min (bands at 34 k-points) on 16 vCPUs (Intel Xeon).", "PBEsol+U DFPT permittivity and Born charges with their ground state (48 atoms, 16 k-points, further k-points of its own for the field's response, spin-polarised): 13 min on 16 vCPUs (Intel Xeon).", "phono3py and FourPhonon, phonon Boltzmann transport with three-phonon scattering and randomly sampled four-phonon processes, after a fit of force constants to given forces (24 atoms, 273 three-phonon q-points): 5.2 min on 16 vCPUs (AMD EPYC).", "Together these used 50 vCPU-hours."]}}